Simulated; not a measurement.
{"reaction": "Ge(OiPr)2 → Ge(OiPr) + OiPr", "what": "Loss of OiPr from diisopropoxogermanium as a radical, in the gas", "ligands": {"OiPr": "isopropoxo"}, "about": "Each species is calculated as one uncharged molecule in vacuum, in its lowest form found, whatever its form in a real solid, liquid or vapour. Molecules are chosen to fill series, and some have never been made.", "series": ["Loss of OiPr from M(OiPr)2 as a radical, in the gas", "Loss of X from GeX2 as a radical, in the gas"], "method": {"program": "The DFT code, in Gaussian basis sets, with all electrons and scalar relativity (X2C).", "structures": "Shapes, conformers and spins were searched with the learned potential OrbMol-v2. The lowest few of each spin were then relaxed in PBE0-D3(BJ), which also gave the harmonic vibrations. That used x2c-TZVPPall on C and H, and the energies' basis on other atoms.", "energies": "Single points on those structures, each with a search for lower electronic states, in x2c-TZVPPall (quadruple zeta from K on) with added diffuse functions, and with no counterpoise correction. Open shells are unrestricted, and so is a singlet where that lowers it. Each species has the spin that is lowest in ωB97M-V, which is the main method. ωB97M(2) is a double hybrid.", "CCSD(T)": "On restricted Hartree–Fock orbitals, in x2c-TZVPPall, plus MP2's change on going to x2c-QZVPPall with added diffuse functions. Hf to Hg instead have cc-pwCVTZ-PP and cc-pwCVQZ-PP, with core potentials. The valence is correlated, with any shells just under it, and the rest is frozen. It isn't extrapolated to a complete basis.", "thermal_terms": "An ideal gas at 1 bar, of rigid rotors with PBE0-D3(BJ)'s unscaled harmonic vibrations. The entropy of modes under about 100 cm⁻¹ is damped by Grimme's formula. Only one conformer counts, so entropies and free energies of floppy molecules are rough. All the methods share these terms, and the spin–orbit shift.", "charges_and_bond_orders": "Intrinsic charges and spin populations come from the DFT code's own form of intrinsic atomic orbitals, and bond orders are Wiberg–Mayer indices in similar orbitals.", "spin_orbit_coupling": "Only degenerate radicals' first-order lowering is counted, from their PBE0 orbitals, or for a free atom from the DFT code's built-in PBE atom."}, "check_against_measurements": "This reaction counts as unchecked, as the check had too few cases like it. On 36 measured main-group bond enthalpies (nearly all to H, halogens or alkyls, and none of them to Ga or In), ωB97M-V is off by a mean of 10 kJ/mol (3.1%), and passes the marks that were set beforehand.", "check_of_the_search": "Of 139 random reactions that were searched again, with 2.5 times the effort and other random starts, 0 of 263 species and 2 of 32 saddles came out over 4 kJ/mol lower. The largest fall in a barrier was 41 kJ/mol (13%). The reaction enthalpies moved by a mean of 0.1 kJ/mol (0.04%). That leaves out 1 whose repeat hadn't ended.", "products_less_reactants": {"enthalpy_at_298_K_kJ_per_mol": {"ωB97M-V": 389.8, "PBE0-D3(BJ)": 375.2, "r²SCAN-D4": 376.2, "ωB97M(2)": 400.5, "CCSD(T)": 398.2}, "agreement": "The 5 values agree on its sign. They span 25 kJ/mol, or 6% of ωB97M-V's.", "its_parts_kJ_per_mol": {"ωB97M-V electronic energy": 400.3, "spin–orbit shift": 0.0, "PBE0-D3(BJ) zero-point energy": -11.0, "heating to 298 K": 0.4}, "PBE0-D3(BJ)_entropy_at_298_K_J_per_mol_K": 185, "ωB97M-V_Gibbs_energy_at_1_bar_kJ_per_mol": {"298 K": 335, "500 K": 295, "700 K": 255}, "D3(BJ)_dispersion's_part_of_PBE0's_value_kJ_per_mol": 11.5}, "the_broken_bond_in_PBE0-D3(BJ)": {"ligand": "OiPr", "distances_Å": {"Ge–O": 1.793}, "bond_order": 0.9, "relaxed_force_constant_N_per_m": 332, "ligand's_intrinsic_charge_e": -0.42, "ligand's_Bader_charge_e": -0.64, "electronic_energy_to_part_the_unrelaxed_fragments_kJ_per_mol": 392, "their_relaxation_afterwards_kJ_per_mol": {"the rest": -2, "the ligand": -6}}, "ceilings_on_the_rate": {"method": "A rough ceiling, as no path was searched: the equilibrium constant, times the rate at which the two products would rejoin if every collision of hard spheres 5 Å across did so, and at most kT/h. A barrier to rejoining, a change of spin or the need to line up makes the real rate lower, perhaps by powers of ten. It's the forward rate alone, in the high-pressure limit, so a small molecule at a reactor's pressure can be far slower, and a surface far faster. The rates aren't checked against measurements, and an error of 10 kJ/mol changes one 8-fold at 300 °C. The methods share their entropies, whose error can be tenfold too, and isn't in the spread.", "200 °C": {"log10_of_the_rate_per_s": {"ωB97M-V": -23.3, "PBE0-D3(BJ)": -21.7, "r²SCAN-D4": -21.8, "ωB97M(2)": -24.5, "CCSD(T)": -24.3}, "spread_across_methods_in_powers_of_ten": 2.8, "in_ωB97M-V": {"set_by": "the products' parting", "ΔH_kJ_per_mol": 388, "log10_of_the_prefactor_of_exp(−ΔH/RT)_per_s": 19.5}}, "300 °C": {"log10_of_the_rate_per_s": {"ωB97M-V": -15.8, "PBE0-D3(BJ)": -14.5, "r²SCAN-D4": -14.6, "ωB97M(2)": -16.8, "CCSD(T)": -16.6}, "spread_across_methods_in_powers_of_ten": 2.3, "in_ωB97M-V": {"set_by": "the products' parting", "ΔH_kJ_per_mol": 387, "log10_of_the_prefactor_of_exp(−ΔH/RT)_per_s": 19.5}}, "400 °C": {"log10_of_the_rate_per_s": {"ωB97M-V": -10.5, "PBE0-D3(BJ)": -9.4, "r²SCAN-D4": -9.4, "ωB97M(2)": -11.3, "CCSD(T)": -11.1}, "spread_across_methods_in_powers_of_ten": 2.0, "in_ωB97M-V": {"set_by": "the products' parting", "ΔH_kJ_per_mol": 386, "log10_of_the_prefactor_of_exp(−ΔH/RT)_per_s": 19.5}}}, "species": [{"species": "Ge(OiPr)2", "name": "diisopropoxogermanium", "formula": "C6H14GeO2", "spin": "singlet", "spins_tried": ["singlet", "triplet"], "starts_relaxed": {"by the learned potential": 38, "by DFT, until clearly higher": 4}, "in_PBE0-D3(BJ)": {"bonds_to_the_centre": [{"ligand": "OiPr", "count": 1, "distances_Å": {"Ge–O": 1.793}, "bond_order": 0.9, "relaxed_force_constant_N_per_m": 332, "ligand's_intrinsic_charge_e": -0.42}, {"ligand": "OiPr", "count": 1, "distances_Å": {"Ge–O": 1.768}, "bond_order": 0.97, "relaxed_force_constant_N_per_m": 367, "ligand's_intrinsic_charge_e": -0.39}], "angles_degrees": {"O–Ge–O": [98]}, "centre's_charge_e": {"intrinsic": 0.81, "Bader": 1.26}, "dipole_moment_D": 1.49, "highest_filled_level_eV": -7.36, "orbital_gap_eV": 5.89, "zero_point_energy_kJ_per_mol": 515.2, "entropy_at_298_K_J_per_mol_K": 464, "strongest_harmonic_infrared_bands_[cm⁻¹,km/mol]": [[653, 111], [1002, 228], [1147, 157], [1159, 90], [3132, 135]], "atoms_Å": "Ge 0.000 0.000 0.000; C -0.065 -3.790 0.473; C -0.646 -2.696 -0.400; C -1.967 -3.100 -1.021; O -0.844 -1.534 0.387; H 0.889 -3.476 0.900; H -0.749 -4.014 1.294; H 0.098 -4.703 -0.103; H 0.069 -2.481 -1.211; H -2.700 -3.305 -0.237; H -2.358 -2.300 -1.652; H -1.853 -3.998 -1.633; C -1.304 1.417 3.560; C -1.567 0.568 2.336; C -2.990 0.708 1.833; O -0.656 0.977 1.320; H -0.271 1.305 3.892; H -1.478 2.471 3.334; H -1.964 1.125 4.380; H -1.384 -0.485 2.575; H -3.152 0.064 0.967; H -3.702 0.422 2.609; H -3.187 1.743 1.545"}}, {"species": "Ge(OiPr)", "name": "isopropoxogermanium", "formula": "C3H7GeO", "spin": "doublet", "⟨S²⟩_in_ωB97M-V": 0.753, "spins_tried": ["doublet", "quartet"], "starts_relaxed": {"by the learned potential": 50, "by DFT, until clearly higher": 3}, "in_PBE0-D3(BJ)": {"bonds_to_the_centre": [{"ligand": "OiPr", "count": 1, "distances_Å": {"Ge–O": 1.769}, "bond_order": 1.07, "relaxed_force_constant_N_per_m": 376, "ligand's_intrinsic_charge_e": -0.36}], "centre's_charge_e": {"intrinsic": 0.36, "Bader": 0.62}, "centre's_intrinsic_spin_population": 0.97, "dipole_moment_D": 1.13, "highest_filled_level_eV": -4.62, "orbital_gap_eV": 2.38, "zero_point_energy_kJ_per_mol": 256.3, "entropy_at_298_K_J_per_mol_K": 349, "strongest_harmonic_infrared_bands_[cm⁻¹,km/mol]": [[661, 50], [872, 38], [1001, 147], [1146, 109], [3133, 84]], "atoms_Å": "Ge 0.000 0.000 0.000; C 2.367 2.878 0.928; C 0.911 2.483 1.054; C -0.012 3.682 1.094; O 0.561 1.676 -0.068; H 2.669 3.505 1.770; H 2.525 3.438 0.004; H 3.007 1.995 0.909; H 0.777 1.894 1.972; H 0.086 4.261 0.174; H 0.233 4.327 1.940; H -1.051 3.365 1.191"}}, {"species": "OiPr", "name": "isopropoxyl radical", "formula": "C3H7O", "smiles": "CC(C)[O]", "spin": "doublet", "⟨S²⟩_in_ωB97M-V": 0.754}], "run_times": ["search over shapes, conformers and spins, with the learned potential OrbMol-v2, 3 runs (11 to 23 atoms): 14 to 121 s each on 4 vCPUs (AMD EPYC).", "PBE0-D3(BJ) relaxations and vibrations, in the DFT code (23 atoms): 241 s on 8 vCPUs (AMD EPYC).", "single points in four functionals, with PBE0's charges and bond orders, in the DFT code (23 atoms): 144 s on 8 vCPUs (AMD EPYC).", "PBE0-D3(BJ) relaxations and vibrations, in the DFT code, 2 runs (11 to 12 atoms): 35 to 291 s each on 4 vCPUs (AMD EPYC).", "single points in four functionals, with PBE0's charges and bond orders, in the DFT code, 2 runs (11 to 12 atoms): 49 to 138 s each on 4 vCPUs (AMD EPYC).", "CCSD(T) in a triple-zeta basis, and MP2 in a quadruple-zeta one, in the DFT code (23 atoms): 596 s on 32 vCPUs (AMD EPYC).", "CCSD(T) in a triple-zeta basis, and MP2 in a quadruple-zeta one, in the DFT code (12 atoms): 294 s on 16 vCPUs (AMD EPYC).", "CCSD(T) in a triple-zeta basis, and MP2 in a quadruple-zeta one, in the DFT code (11 atoms): 95 s on 8 vCPUs (AMD EPYC).", "PBE0-D3(BJ) single points of the two unrelaxed fragments, in the DFT code (12 atoms): 13 s on 8 vCPUs (AMD EPYC)."]}